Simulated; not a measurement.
{"series": "Loss of SMe from MCl3(SMe) as a radical, in the gas", "what_changes": "the central atom, M", "about": "These values are gathered from the members' own records, and the series may have further members that aren't given here. A pair of members is compared in the methods that have both. The methods disagree on it if two put it in opposite orders, each by more than any stated margin, and it's otherwise too close to tell if one is within that margin. Signs are counted likewise. A percentage is null where the mean size is within the margin. Agreement between methods doesn't show that they're right.", "quantities": [{"quantity": "the reaction's enthalpy at 298 K, in kJ/mol", "methods_and_checks": [{"for": ["TiCl3(SMe)", "ZrCl3(SMe)", "HfCl3(SMe)", "VCl3(SMe)"], "about": "Single points, in Gaussian bases, on PBE0-D3(BJ) structures, with shared vibrational and spin–orbit terms. CCSD(T) is in a triple-zeta basis, with MP2's correction to quadruple zeta. A member may never have been made. The check that follows covers only the members that are marked as within it. On 30 measured transition metals' bond enthalpies (nearly all to F, Cl or methyl, and none of them to Zr or Hf), ωB97M-V is off by a mean of 18 kJ/mol (4.8%), and passes the marks that were set beforehand."}, {"for": ["GeCl3(SMe)", "SnCl3(SMe)"], "about": "Single points, in Gaussian bases, on PBE0-D3(BJ) structures, with shared vibrational and spin–orbit terms. CCSD(T) is in a triple-zeta basis, with MP2's correction to quadruple zeta. A member may never have been made. The check that follows covers only the members that are marked as within it. On 36 measured main-group bond enthalpies (nearly all to H, halogens or alkyls, and none of them to Ga or In), ωB97M-V is off by a mean of 10 kJ/mol (3.1%), and passes the marks that were set beforehand."}], "members": [{"member": "TiCl3(SMe)", "note": "ωB97M-V's reaction energy is 34 kJ/mol below CCSD(T)'s 279 (both electronic), so the main value is unsure.", "ωB97M-V": 233.4, "PBE0-D3(BJ)": 252.3, "r²SCAN-D4": 280.9, "ωB97M(2)": 268.6, "CCSD(T)": 267.0}, {"member": "ZrCl3(SMe)", "ωB97M-V": 340.4, "PBE0-D3(BJ)": 342.1, "r²SCAN-D4": 343.7, "ωB97M(2)": 346.4, "CCSD(T)": 345.8}, {"member": "HfCl3(SMe)", "ωB97M-V": 367.6, "PBE0-D3(BJ)": 364.6, "r²SCAN-D4": 363.9, "ωB97M(2)": 373.6, "CCSD(T)": 371.2}, {"member": "VCl3(SMe)", "note": "ωB97M-V's reaction energy is 40 kJ/mol below CCSD(T)'s 245 (both electronic), so the main value is unsure. The DFT code warned of VCl3 in CCSD(T) (reference not lowest), so that method's value is less sure.", "ωB97M-V": 192.9, "PBE0-D3(BJ)": 214.4, "r²SCAN-D4": 252.6, "ωB97M(2)": 250.5, "CCSD(T)": 232.8}, {"member": "GeCl3(SMe)", "ωB97M-V": 292.4, "PBE0-D3(BJ)": 288.2, "r²SCAN-D4": 278.7, "ωB97M(2)": 304.2, "CCSD(T)": 302.8}, {"member": "SnCl3(SMe)", "ωB97M-V": 265.5, "PBE0-D3(BJ)": 259.1, "r²SCAN-D4": 250.1, "ωB97M(2)": 273.4, "CCSD(T)": 270.2}], "agreement": {"margin": 4.0, "all methods": {"on_each_member's_sign": {"agree": 6, "disagree": 0}, "on_each_pair's_order": {"agree": 12, "disagree": 1, "too_close_to_tell": 2}}, "PBE0-D3(BJ) against ωB97M-V": {"on_each_member's_sign": {"agree": 6, "disagree": 0}, "on_each_pair's_order": {"agree": 15, "disagree": 0}, "mean_difference": 4.75, "mean_absolute_difference_as_percent_of_the_mean_size": 3.3, "mean_absolute_difference_in_changes_between_members_as_percent_of_their_mean_size": 17.5}, "r²SCAN-D4 against ωB97M-V": {"on_each_member's_sign": {"agree": 6, "disagree": 0}, "on_each_pair's_order": {"agree": 12, "disagree": 1, "too_close_to_tell": 2}, "mean_difference": 12.9, "mean_absolute_difference_as_percent_of_the_mean_size": 8.5, "mean_absolute_difference_in_changes_between_members_as_percent_of_their_mean_size": 46.3}, "ωB97M(2) against ωB97M-V": {"on_each_member's_sign": {"agree": 6, "disagree": 0}, "on_each_pair's_order": {"agree": 15, "disagree": 0}, "mean_difference": 20.8, "mean_absolute_difference_as_percent_of_the_mean_size": 7.4, "mean_absolute_difference_in_changes_between_members_as_percent_of_their_mean_size": 28.6}, "CCSD(T) against ωB97M-V": {"on_each_member's_sign": {"agree": 6, "disagree": 0}, "on_each_pair's_order": {"agree": 14, "disagree": 0, "too_close_to_tell": 1}, "mean_difference": 16.3, "mean_absolute_difference_as_percent_of_the_mean_size": 5.8, "mean_absolute_difference_in_changes_between_members_as_percent_of_their_mean_size": 22.4}}}, {"quantity": "the length of the bond that breaks, in Å", "methods_and_checks": ["Relaxed in PBE0-D3(BJ), in the DFT code. On 33 measured gas-phase bond lengths, PBE0-D3(BJ) is off by a mean of 0.009 Å (0.5%), and passes the marks that were set beforehand."], "members": [{"member": "TiCl3(SMe)", "PBE0-D3(BJ)": 2.231}, {"member": "ZrCl3(SMe)", "PBE0-D3(BJ)": 2.38}, {"member": "HfCl3(SMe)", "PBE0-D3(BJ)": 2.37}, {"member": "VCl3(SMe)", "PBE0-D3(BJ)": 2.16}, {"member": "GeCl3(SMe)", "PBE0-D3(BJ)": 2.174}, {"member": "SnCl3(SMe)", "PBE0-D3(BJ)": 2.358}]}]}